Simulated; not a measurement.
{"formula": "SrCuTeF", "space_group": "P4/nmm", "property": "infrared spectrum", "method": {"name": "r²SCAN, from the harmonic vibrations at Γ and the Born charges", "program": "dft", "known_error": "In our tests of r²SCAN on 200 measured infrared and Raman lines of 41 crystals, half of the frequencies were within 1.6% and nine in ten within 7%, soft ones worst, but no intensity was compared with a measurement."}, "notes": ["By symmetry, the optical modes are 2A1g + 2B1g + 4Eg, seen in Raman spectra alone; and 3A2u + 3Eu, seen in infrared spectra alone.", "The lines are at their harmonic, transverse frequencies, and a negative one is imaginary. Stability away from Γ wasn't calculated. Only some are described one by one, mostly the strongest. Intensities are areas, averaged over directions and for a mole of the formula as it's written. A relative one has the largest as 100, and is null where symmetry forbids the line. Brackets give the direction of the field that is absorbed. Only the main shares of the kinetic energy are given. A line with no motion named may still stretch bonds.", "The values leave out spin–orbit coupling.", "The remaining notes are on the crystal's structure and ground state.", "r²SCAN puts Cu's and Ag's filled d levels too high, so such a compound's gap is typically 0.6 to 1.1 eV too narrow, and can close.", "With spin–orbit coupling a gap in r²SCAN is usually too narrow, so it needn't be nearer the real one than the gap without."], "caution": "Some of these results are doubtful; see the notes after them.", "structure": {"origin_choice": 2, "cell": {"a": 4.24, "c": 9.206}, "sites": [["Sr", "2c", 0.25, 0.25, 0.3542], ["Cu", "2a", 0.75, 0.25, 0], ["Te", "2c", 0.25, 0.25, 0.8261], ["F", "2b", 0.75, 0.25, 0.5]], "relaxed_in": "r²SCAN", "starting_structure": "a calculated one from the Materials Project"}, "values": {"infrared_active_lines": 6, "strongest_line_cm-1": 266, "its_intensity_km_per_mol": 361, "total_intensity_km_per_mol": 933, "highest_polar_longitudinal_frequency_cm-1": 353, "lines": [{"frequency_cm-1": -16, "symmetry": "Eg", "relative_intensity": null, "raman_active": true, "kinetic_energy": "Cu 60%, Te 37%"}, {"frequency_cm-1": 82, "symmetry": "A2u (∥ c)", "relative_intensity": 10, "raman_active": false, "kinetic_energy": "Sr 61%, Te 19%, Cu 16%"}, {"frequency_cm-1": 120, "symmetry": "Eu (⊥ c)", "relative_intensity": 38, "raman_active": false, "kinetic_energy": "Te 52%, Cu 37%", "motion": "stretches Cu–Te"}, {"frequency_cm-1": 135, "symmetry": "A2u (∥ c)", "relative_intensity": 16, "raman_active": false, "kinetic_energy": "Cu 61%, Te 34%", "motion": "stretches Cu–Te"}, {"frequency_cm-1": 218, "symmetry": "Eu (⊥ c)", "relative_intensity": 92, "raman_active": false, "kinetic_energy": "F 83%, Sr 17%", "motion": "stretches Sr–F"}, {"frequency_cm-1": 266, "symmetry": "A2u (∥ c)", "relative_intensity": 100, "raman_active": false, "kinetic_energy": "F 87%", "motion": "stretches Sr–F"}, {"frequency_cm-1": 271, "symmetry": "Eg", "relative_intensity": null, "raman_active": true, "kinetic_energy": "F 98%", "motion": "stretches Sr–F"}], "all_absorbing_lines_cm-1": [74, 82, 120, 135, 218, 266], "their_relative_intensities": [1, 10, 38, 16, 92, 100]}, "ground_state": {"method": "r²SCAN", "program": "dft", "energy_above_hull_meV_per_atom": 11, "magnetic_order": "none"}, "notes_on_the_results": {"notes": ["The second strongest line, at 218 cm⁻¹, is 92% as strong as the strongest, so a small error could make them change places.", "The Born charges, as means over directions and each element's atoms, are 2.90 for Sr, 0.80 for Cu, −1.91 for Te and −1.78 for F.", "The lowest vibration at Γ, at 16i cm⁻¹, is too near zero to tell whether the crystal would distort."]}, "run_times": {"this_property": ["r²SCAN DFPT Γ-point phonons, permittivity and Born charges with their ground state (8 atoms, 100 k-points, 400-point k-mesh for the field's response in a reduced basis): 88 s on 16 vCPUs (AMD EPYC)."]}}